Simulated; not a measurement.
{"formula": "Sc2S", "space_group": "Pnma", "property": "Bader charges", "method": {"name": "r²SCAN, with Bader's analysis of an all-electron density by linearised augmented plane waves (LAPW), on the structure that was relaxed by PAW", "program": "The DFT code, after a first analysis in the DFT code", "known_error": "LAPW is used since a first analysis by PAW showed a very flat density between the atoms. There a small change of the density can create, remove or multiply the electrons outside the atoms, and the DFT code warns that even a small error or strain can change an atom's charge by over 1 e. We give no figure for LAPW's own error, and these values are for one functional, one volume and one k-mesh, and for its default basis. A larger basis can still change or remove a faint maximum."}, "notes": ["Sites are numbered by element in the order of the structure's list, and are given only where an element's atoms differ by 0.05 e or more.", "A Bader charge is not an oxidation state: in a salt it's usually smaller, and in an alloy it also counts how the atoms share the space.", "Our own script averages the atoms' charges, and gives any maximum of the density on a bond between two like atoms of a non-metal or metalloid to those atoms.", "Electrons between the atoms, as in an electride, count as an atom's unless the density has a maximum there."], "caution": "The crystal's structure or ground state is in some doubt; see the notes after the results.", "structure": {"cell": {"a": 19.211, "b": 3.548, "c": 9.919}, "sites": [["Sc", "4c", 0.0169, 0.25, 0.1176], ["Sc", "4c", 0.1124, 0.25, 0.8417], ["Sc", "4c", 0.159, 0.25, 0.5449], ["Sc", "4c", 0.2579, 0.25, 0.2827], ["Sc", "4c", 0.349, 0.25, 0.5922], ["Sc", "4c", 0.4661, 0.25, 0.8838], ["S", "4c", 0.123, 0.25, 0.2906], ["S", "4c", 0.2404, 0.25, 0.9917], ["S", "4c", 0.4339, 0.25, 0.1429]], "relaxed_in": "r²SCAN", "starting_structure": "a guess, made by putting other elements into another crystal's structure, and relaxing or resizing it with learned potentials"}, "values": {"mean_charges_e": {"Sc": 0.91, "S": -1.76}, "charges_of_unlike_sites_e": {"Sc1": 0.35, "Sc2": 0.79, "Sc3": 1.0, "Sc4": 0.9, "Sc5": 1.08, "Sc6": 1.34, "S1": -1.72, "S2": -1.7, "S3": -1.87}, "mean_basin_volumes_Å3": {"Sc": 15.6, "S": 24.7}, "electrons_outside_the_atoms_per_formula_unit": 0.06}, "ground_state": {"method": "r²SCAN", "program": "dft", "energy_above_hull_meV_per_atom": 81, "magnetic_order": "ferromagnetic", "kind_of_order_is_decided_in_this_method": false}, "notes_on_the_results": {"notes": ["The density has maxima away from the nuclei, whose 0.06 electrons per formula unit belong to no atom.", "Those maxima are faint: on the way to a nearby nucleus the density falls by at most 0.01%. The charges of a formula unit's atoms add up to the electrons outside the atoms, and so depend on them too.", "Without the faint maxima, the charge of one of Sc's sites would be about 0.12 e lower, by a rough estimate that shares each maximum equally among its nearest atoms.", "A run by PAW on the same build, with a cutoff of 700 eV, has 0.06 electrons per formula unit outside the atoms, and the same charges within 0.03 e.", "The LAPW run was spin-polarised, and its cell of 36 atoms ended with an absolute magnetisation of 5.59 μB, for the first analysis's 5.52. Its warning lost_moment compares with the moments that it began with.", "The remaining notes are on the crystal's structure and ground state.", "Another structure of this formula, one from OQMD in space group P4/nmm, lies 61 meV per atom below the crystal.", "The magnetic order is undecided, since the lowest states are too close to rank with confidence. DFT often gives a metal weak moments that the real one lacks, so this one's may not be real."]}, "run_times": {"this_property": ["r²SCAN single point with Bader charges (36 atoms, 132 k-points, spin-polarised): 3.1 min on 16 vCPUs (Intel Xeon).", "r²SCAN all-electron LAPW single point with Bader charges (36 atoms, 132 k-points, spin-polarised): 7.6 min on 16 vCPUs (Intel Xeon).", "r²SCAN single point with Bader charges (36 atoms, 132 k-points, spin-polarised, 700 eV cutoff): 79 s on 16 vCPUs (Intel Xeon).", "Together these used 3.2 vCPU-hours."]}}